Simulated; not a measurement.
{"material": "amorphous Sc₀.₈Nd₀.₂O₁.₂₉N₀.₁₄ on 4H-SiC", "family": "amorphous insulators on GaN and silicon carbide", "design": {"channel": "4H-SiC", "host": "Sc", "guest": "Nd", "share": 0.2, "nitrogen": 0.1}, "what": "one periodic stack of amorphous Sc₀.₈Nd₀.₂O₁.₂₉N₀.₁₄ and 4H-SiC(0001), with two interfaces", "formula": "Nd8Sc33C120H24N7O63Si120", "method": "Quenched from the melt with the learned potential PET-MAD, and partly relaxed in r²SCAN (our DFT code) with the channel's inner planes held. The barriers use this stack's line-up, HSE06 edges for the channel, and dielectric-dependent PBE0 edges for the vibrating glass. The channel is two mirrored halves, whose backs are capped with hydrogen and face each other across a gap.", "check_against_measurements": {"summary": "Barriers for holes were compared with 18 photoemission values from three groups, mostly of simple oxides on GaN. A change of insulator within one group's values was 0.63 eV off, against 1.03 eV for predicting no change, but among the metal oxides alone it was hardly better than predicting no change. Barriers for electrons failed the same check (1.6 eV off, no better than no change), and oxynitrides, the interface's own dipole and the other properties are unchecked.", "properties": {"barrier for holes": {"bar": "missed, with an error in a change of 0.63 eV, where 0.5 was allowed and predicting no change gives 1.03", "least_change_taken_as_resolved": "0.65 eV"}}, "failed": {"barrier for electrons": "an error in a change of 1.63 eV, against a bar of 0.50 and 1.60 for predicting no change"}}, "known_limit": "Against 12 measured cases on GaN and SiC, ten of this method's conduction edges were within about 0.8 eV, as often high as low. MgO's was about 3 eV too low, and that of an oxide of Al and Ti 1.5 eV too high. So a change in the barrier for electrons between insulators was no better than predicting none. Where our DFT code holds a lanthanide's 4f shell in the core, it uses pslibrary's PAW files with an added f projector. That projector was set by agreement with VASP, so a repeat in VASP isn't wholly independent.", "caveats": ["The learned potential treated Nd as La. DFT has Nd with its 4f shell in the core, so the edges leave out any 4f levels.", "By our own rule, a cell is partly crystallised if its cations' strongest Bragg peak is over half a perfect crystal's. Glassy ones have 0.15 to 0.4 of it, and some lie between.", "The hybrid's gaps of these glasses can miss those of real films by about 2 eV either way. Silica's is 9.9 eV against a measured 8.9 (Afanas'ev and Stesmans, 2000), and MgO's barriers on GaN are 2.3 eV for holes and 0.1 for electrons, against a measured 1.2 and 2.8 (Supardan and colleagues, 2019)."], "quench_ps": 13.8, "partly_crystallised": false, "strongest_bragg_peak_of_the_cations": 0.319, "barriers_ev": {"electrons": 0.418, "holes": 1.23}, "r2scan_gap_at_one_k_point_ev": 1.334, "largest_force_left_ev_angstrom": 0.132, "structure_from_learned_potential": {"lattice_angstrom": [[9.228, 5.328, 0.0], [-9.228, 5.328, 0.0], [0.0, 0.0, 46.075]], "sites_fractional": [["Si", 0.9997, 0.4993, 0.596], ["Si", 0.1668, 0.8313, 0.594], ["Si", 0.0011, 0.0002, 0.5926], ["Si", 0.1665, 0.3354, 0.5964], ["Si", 0.3335, 0.6663, 0.5955], ["Si", 0.3359, 0.1696, 0.5949], ["Si", 0.5063, 0.5008, 0.5948], ["Si", 0.6665, 0.8331, 0.5954], ["Si", 0.5002, 0.0002, 0.5957], ["Si", 0.6682, 0.3329, 0.5955], ["Si", 0.8354, 0.6689, 0.5951], ["Si", 0.8366, 0.1652, 0.5959], ["C", 0.1665, 0.6644, 0.5812], ["C", 0.3339, 0.0002, 0.581], ["C", 0.1675, 0.1694, 0.5816], ["C", 0.3355, 0.5, 0.5819], ["C", 0.5, 0.8331, 0.5815], ["C", 0.5025, 0.3338, 0.5807], ["C", 0.669, 0.669, 0.581], ["C", 0.8328, 0.9988, 0.581], ["C", 0.6689, 0.1653, 0.582], ["C", 0.8351, 0.501, 0.5813], ["C", 0.0019, 0.8339, 0.5806], ["C", 0.0002, 0.3334, 0.5817], ["Si", 0.1665, 0.6659, 0.5403], ["Si", 0.3338, 0.0001, 0.5403], ["Si", 0.1666, 0.1673, 0.5403], ["Si", 0.3336, 0.4999, 0.5407], ["Si", 0.4998, 0.8331, 0.5405], ["Si", 0.5006, 0.3335, 0.5402], ["Si", 0.6667, 0.6669, 0.5403], ["Si", 0.8332, 0.9997, 0.54], ["Si", 0.6671, 0.1664, 0.5407], ["Si", 0.8336, 0.5, 0.5405], ["Si", 0.0002, 0.8335, 0.5398], ["Si", 0.9999, 0.3336, 0.5406], ["C", 0.1667, 0.5, 0.5266], ["C", 0.3333, 0.8333, 0.5266], ["C", 0.1667, 1.0, 0.5266], ["C", 0.3333, 0.3333, 0.5266], ["C", 0.5, 0.6667, 0.5266], ["C", 0.5, 0.1667, 0.5266], ["C", 0.6667, 0.5, 0.5266], ["C", 0.8333, 0.8333, 0.5266], ["C", 0.6667, 1.0, 0.5266], ["C", 0.8333, 0.3333, 0.5266], ["C", 0.0, 0.6667, 0.5266], ["C", 0.0, 0.1667, 0.5266], ["Si", 0.1667, 0.5, 0.4855], ["Si", 0.3333, 0.8333, 0.4855], ["Si", 0.1667, 1.0, 0.4855], ["Si", 0.3333, 0.3333, 0.4855], ["Si", 0.5, 0.6667, 0.4855], ["Si", 0.5, 0.1667, 0.4855], ["Si", 0.6667, 0.5, 0.4855], ["Si", 0.8333, 0.8333, 0.4855], ["Si", 0.6667, 1.0, 0.4855], ["Si", 0.8333, 0.3333, 0.4855], ["Si", 0.0, 0.6667, 0.4855], ["Si", 0.0, 0.1667, 0.4855], ["C", 0.1667, 0.6667, 0.4718], ["C", 0.3333, 0.0, 0.4718], ["C", 0.1667, 0.1667, 0.4718], ["C", 0.3333, 0.5, 0.4718], ["C", 0.5, 0.8333, 0.4718], ["C", 0.5, 0.3333, 0.4718], ["C", 0.6667, 0.6667, 0.4718], ["C", 0.8333, 0.0, 0.4718], ["C", 0.6667, 0.1667, 0.4718], ["C", 0.8333, 0.5, 0.4718], ["C", 0.0, 0.8333, 0.4718], ["C", 0.0, 0.3333, 0.4718], ["Si", 0.1667, 0.6667, 0.4308], ["Si", 0.3333, 0.0, 0.4308], ["Si", 0.1667, 0.1667, 0.4308], ["Si", 0.3333, 0.5, 0.4308], ["Si", 0.5, 0.8333, 0.4308], ["Si", 0.5, 0.3333, 0.4308], ["Si", 0.6667, 0.6667, 0.4308], ["Si", 0.8333, 0.0, 0.4308], ["Si", 0.6667, 0.1667, 0.4308], ["Si", 0.8333, 0.5, 0.4308], ["Si", 0.0, 0.8333, 0.4308], ["Si", 0.0, 0.3333, 0.4308], ["C", 1.0, 0.5, 0.4173], ["C", 0.1667, 0.8333, 0.4173], ["C", 0.0, 0.0, 0.4173], ["C", 0.1667, 0.3333, 0.4173], ["C", 0.3333, 0.6667, 0.4173], ["C", 0.3333, 0.1667, 0.4173], ["C", 0.5, 0.5, 0.4173], ["C", 0.6667, 0.8333, 0.4173], ["C", 0.5, 1.0, 0.4173], ["C", 0.6667, 0.3333, 0.4173], ["C", 0.8333, 0.6667, 0.4173], ["C", 0.8333, 0.1667, 0.4173], ["Si", 1.0, 0.5, 0.3762], ["Si", 0.1667, 0.8333, 0.3762], ["Si", 0.0, 0.0, 0.3762], ["Si", 0.1667, 0.3333, 0.3762], ["Si", 0.3333, 0.6667, 0.3762], ["Si", 0.3333, 0.1667, 0.3762], ["Si", 0.5, 0.5, 0.3762], ["Si", 0.6667, 0.8333, 0.3762], ["Si", 0.5, 1.0, 0.3762], ["Si", 0.6667, 0.3333, 0.3762], ["Si", 0.8333, 0.6667, 0.3762], ["Si", 0.8333, 0.1667, 0.3762], ["C", 0.1667, 0.6667, 0.3625], ["C", 0.3333, 0.0, 0.3625], ["C", 0.1667, 0.1667, 0.3625], ["C", 0.3333, 0.5, 0.3625], ["C", 0.5, 0.8333, 0.3625], ["C", 0.5, 0.3333, 0.3625], ["C", 0.6667, 0.6667, 0.3625], ["C", 0.8333, 0.0, 0.3625], ["C", 0.6667, 0.1667, 0.3625], ["C", 0.8333, 0.5, 0.3625], ["C", 0.0, 0.8333, 0.3625], ["C", 0.0, 0.3333, 0.3625], ["H", 0.1667, 0.6667, 0.3393], ["H", 0.3333, 0.0, 0.3393], ["H", 0.1667, 0.1667, 0.3393], ["H", 0.3333, 0.5, 0.3393], ["H", 0.5, 0.8333, 0.3393], ["H", 0.5, 0.3333, 0.3393], ["H", 0.6667, 0.6667, 0.3393], ["H", 0.8333, 0.0, 0.3393], ["H", 0.6667, 0.1667, 0.3393], ["H", 0.8333, 0.5, 0.3393], ["H", 0.0, 0.8333, 0.3393], ["H", 0.0, 0.3333, 0.3393], ["Si", 0.9971, 0.5013, 0.9988], ["Si", 0.1659, 0.832, 0.0006], ["Si", 0.9972, 0.9997, 0.9981], ["Si", 0.1658, 0.3343, 0.9996], ["Si", 0.3293, 0.6649, 0.0004], ["Si", 0.3321, 0.1624, 0.9999], ["Si", 0.4931, 0.4973, 0.999], ["Si", 0.6628, 0.8344, 0.9985], ["Si", 0.5036, 0.0026, 0.0025], ["Si", 0.6658, 0.3344, 0.9994], ["Si", 0.8307, 0.6661, 0.9998], ["Si", 0.8335, 0.1683, 0.9983], ["C", 0.1631, 0.6656, 0.0136], ["C", 0.3322, 0.998, 0.0139], ["C", 0.1653, 0.1656, 0.0125], ["C", 0.3303, 0.499, 0.014], ["C", 0.4978, 0.8324, 0.0141], ["C", 0.497, 0.3315, 0.0131], ["C", 0.6637, 0.6661, 0.0125], ["C", 0.8318, 0.0008, 0.0126], ["C", 0.6698, 0.1703, 0.0139], ["C", 0.8323, 0.5013, 0.0134], ["C", 0.9987, 0.8334, 0.0127], ["C", 0.9989, 0.3348, 0.0123], ["Si", 0.1657, 0.6662, 0.0546], ["Si", 0.3329, 0.9997, 0.055], ["Si", 0.1663, 0.1666, 0.0541], ["Si", 0.3329, 0.4996, 0.0547], ["Si", 0.5, 0.8329, 0.0548], ["Si", 0.4994, 0.3331, 0.0543], ["Si", 0.6662, 0.6666, 0.054], ["Si", 0.8331, 0.0003, 0.0539], ["Si", 0.668, 0.1677, 0.0547], ["Si", 0.8332, 0.5003, 0.0544], ["Si", 0.9994, 0.8333, 0.0543], ["Si", 0.9996, 0.3335, 0.054], ["C", 0.1667, 0.5, 0.0682], ["C", 0.3333, 0.8333, 0.0682], ["C", 0.1667, 1.0, 0.0682], ["C", 0.3333, 0.3333, 0.0682], ["C", 0.5, 0.6667, 0.0682], ["C", 0.5, 0.1667, 0.0682], ["C", 0.6667, 0.5, 0.0682], ["C", 0.8333, 0.8333, 0.0682], ["C", 0.6667, 1.0, 0.0682], ["C", 0.8333, 0.3333, 0.0682], ["C", 0.0, 0.6667, 0.0682], ["C", 0.0, 0.1667, 0.0682], ["Si", 0.1667, 0.5, 0.1093], ["Si", 0.3333, 0.8333, 0.1093], ["Si", 0.1667, 1.0, 0.1093], ["Si", 0.3333, 0.3333, 0.1093], ["Si", 0.5, 0.6667, 0.1093], ["Si", 0.5, 0.1667, 0.1093], ["Si", 0.6667, 0.5, 0.1093], ["Si", 0.8333, 0.8333, 0.1093], ["Si", 0.6667, 1.0, 0.1093], ["Si", 0.8333, 0.3333, 0.1093], ["Si", 0.0, 0.6667, 0.1093], ["Si", 0.0, 0.1667, 0.1093], ["C", 0.1667, 0.6667, 0.123], ["C", 0.3333, 0.0, 0.123], ["C", 0.1667, 0.1667, 0.123], ["C", 0.3333, 0.5, 0.123], ["C", 0.5, 0.8333, 0.123], ["C", 0.5, 0.3333, 0.123], ["C", 0.6667, 0.6667, 0.123], ["C", 0.8333, 0.0, 0.123], ["C", 0.6667, 0.1667, 0.123], ["C", 0.8333, 0.5, 0.123], ["C", 0.0, 0.8333, 0.123], ["C", 0.0, 0.3333, 0.123], ["Si", 0.1667, 0.6667, 0.164], ["Si", 0.3333, 0.0, 0.164], ["Si", 0.1667, 0.1667, 0.164], ["Si", 0.3333, 0.5, 0.164], ["Si", 0.5, 0.8333, 0.164], ["Si", 0.5, 0.3333, 0.164], ["Si", 0.6667, 0.6667, 0.164], ["Si", 0.8333, 0.0, 0.164], ["Si", 0.6667, 0.1667, 0.164], ["Si", 0.8333, 0.5, 0.164], ["Si", 0.0, 0.8333, 0.164], ["Si", 0.0, 0.3333, 0.164], ["C", 1.0, 0.5, 0.1775], ["C", 0.1667, 0.8333, 0.1775], ["C", 0.0, 0.0, 0.1775], ["C", 0.1667, 0.3333, 0.1775], ["C", 0.3333, 0.6667, 0.1775], ["C", 0.3333, 0.1667, 0.1775], ["C", 0.5, 0.5, 0.1775], ["C", 0.6667, 0.8333, 0.1775], ["C", 0.5, 1.0, 0.1775], ["C", 0.6667, 0.3333, 0.1775], ["C", 0.8333, 0.6667, 0.1775], ["C", 0.8333, 0.1667, 0.1775], ["Si", 1.0, 0.5, 0.2186], ["Si", 0.1667, 0.8333, 0.2186], ["Si", 0.0, 0.0, 0.2186], ["Si", 0.1667, 0.3333, 0.2186], ["Si", 0.3333, 0.6667, 0.2186], ["Si", 0.3333, 0.1667, 0.2186], ["Si", 0.5, 0.5, 0.2186], ["Si", 0.6667, 0.8333, 0.2186], ["Si", 0.5, 1.0, 0.2186], ["Si", 0.6667, 0.3333, 0.2186], ["Si", 0.8333, 0.6667, 0.2186], ["Si", 0.8333, 0.1667, 0.2186], ["C", 0.1667, 0.6667, 0.2323], ["C", 0.3333, 0.0, 0.2323], ["C", 0.1667, 0.1667, 0.2323], ["C", 0.3333, 0.5, 0.2323], ["C", 0.5, 0.8333, 0.2323], ["C", 0.5, 0.3333, 0.2323], ["C", 0.6667, 0.6667, 0.2323], ["C", 0.8333, 0.0, 0.2323], ["C", 0.6667, 0.1667, 0.2323], ["C", 0.8333, 0.5, 0.2323], ["C", 0.0, 0.8333, 0.2323], ["C", 0.0, 0.3333, 0.2323], ["H", 0.1667, 0.6667, 0.2555], ["H", 0.3333, 0.0, 0.2555], ["H", 0.1667, 0.1667, 0.2555], ["H", 0.3333, 0.5, 0.2555], ["H", 0.5, 0.8333, 0.2555], ["H", 0.5, 0.3333, 0.2555], ["H", 0.6667, 0.6667, 0.2555], ["H", 0.8333, 0.0, 0.2555], ["H", 0.6667, 0.1667, 0.2555], ["H", 0.8333, 0.5, 0.2555], ["H", 0.0, 0.8333, 0.2555], ["H", 0.0, 0.3333, 0.2555], ["Sc", 0.4893, 0.1906, 0.8845], ["Sc", 0.6428, 0.3172, 0.7785], ["O", 0.6716, 0.3356, 0.63], ["O", 0.328, 0.1438, 0.9636], ["N", 0.6547, 0.8384, 0.9613], ["O", 0.0334, 0.7669, 0.7443], ["O", 0.6382, 0.1493, 0.9074], ["O", 0.3327, 0.6656, 0.6312], ["Sc", 0.872, 0.0298, 0.7208], ["O", 0.4079, 0.3024, 0.8582], ["N", 0.5825, 0.6105, 0.8486], ["Sc", 0.3529, 0.9714, 0.9413], ["O", 0.0556, 0.0269, 0.7341], ["Sc", 0.3062, 0.9974, 0.6518], ["N", 0.0519, 0.0004, 0.8571], ["N", 0.4563, 0.3462, 0.78], ["Sc", 0.5076, 0.9875, 0.8221], ["O", 0.3451, 0.5582, 0.9005], ["O", 0.0861, 0.6059, 0.9062], ["O", 0.2295, 0.3307, 0.7461], ["N", 0.4779, 0.4906, 0.9616], ["Sc", 0.8247, 0.8458, 0.9383], ["Sc", 0.3167, 0.5001, 0.775], ["Sc", 0.4826, 0.494, 0.8851], ["O", 0.9338, 0.2672, 0.8752], ["O", 0.1356, 0.4916, 0.686], ["O", 0.5153, 0.019, 0.967], ["Nd", 0.2773, 0.8261, 0.7604], ["O", 0.1635, 0.8224, 0.6294], ["O", 0.3601, 0.1616, 0.7306], ["Nd", 0.0187, 0.3468, 0.926], ["O", 0.8323, 0.6666, 0.9625], ["O", 0.998, 0.1609, 0.6842], ["O", 0.172, 0.8321, 0.9636], ["O", 0.0043, 0.4982, 0.6318], ["O", 0.6859, 0.9891, 0.6841], ["O", 0.1063, 0.0392, 0.7944], ["O", 0.1657, 0.3316, 0.9636], ["Sc", 0.1165, 0.0202, 0.8982], ["Sc", 0.4564, 0.6903, 0.8323], ["Nd", 0.9283, 0.4942, 0.8199], ["O", 0.8398, 0.6763, 0.6296], ["N", 0.7967, 0.9347, 0.7632], ["Sc", 0.3589, 0.4822, 0.6544], ["O", 0.6677, 0.845, 0.6309], ["Nd", 0.9503, 0.475, 0.7271], ["O", 0.8191, 0.336, 0.6848], ["O", 0.3222, 0.6583, 0.9654], ["O", 0.4969, 0.3464, 0.9127], ["O", 0.6478, 0.9202, 0.8439], ["Sc", 0.022, 0.8445, 0.7036], ["Sc", 0.9749, 0.3204, 0.6614], ["O", 0.854, 0.1571, 0.6311], ["Sc", 0.4997, 0.8394, 0.6602], ["Sc", 0.505, 0.4222, 0.8232], ["O", 0.1674, 0.3453, 0.6318], ["Sc", 0.7292, 0.1012, 0.8742], ["O", 0.437, 0.8501, 0.9198], ["O", 0.8675, 0.4043, 0.7761], ["O", 0.4418, 0.6601, 0.6818], ["O", 0.3282, 0.851, 0.6777], ["Sc", 0.833, 0.159, 0.7797], ["O", 0.9665, 0.8165, 0.9114], ["O", 0.3351, 0.7646, 0.8504], ["Nd", 0.6158, 0.1348, 0.7108], ["O", 0.3351, 0.1688, 0.6294], ["Sc", 0.2004, 0.183, 0.702], ["O", 0.65, 0.652, 0.912], ["Sc", 0.5804, 0.8071, 0.7566], ["O", 0.8345, 0.1933, 0.7357], ["O", 0.3076, 0.0237, 0.9017], ["O", 0.4945, 0.9125, 0.7373], ["Sc", 0.4839, 0.3928, 0.7328], ["O", 0.9886, 0.9892, 0.9627], ["Nd", 0.1119, 0.2486, 0.847], ["O", 0.9859, 0.7434, 0.8083], ["O", 0.445, 0.7507, 0.7909], ["O", 0.9717, 0.2673, 0.8113], ["O", 0.5193, 0.504, 0.63], ["O", 0.5781, 0.137, 0.8517], ["Sc", 0.6434, 0.4873, 0.9416], ["O", 0.6703, 0.3472, 0.9644], ["Sc", 0.9558, 0.8767, 0.7704], ["Sc", 0.4744, 0.6738, 0.9397], ["O", 0.8508, 0.8601, 0.6921], ["O", 0.6659, 0.3761, 0.7329], ["O", 0.9869, 0.6536, 0.6863], ["O", 0.1754, 0.0097, 0.6809], ["O", 0.209, 0.5825, 0.7491], ["Sc", 0.3098, 0.2955, 0.941], ["O", 0.4887, 0.9936, 0.631], ["O", 0.4835, 0.5937, 0.7444], ["O", 0.6308, 0.1201, 0.7883], ["O", 0.9948, 0.51, 0.9628], ["N", 0.3712, 0.3865, 0.693], ["Sc", 0.1374, 0.9257, 0.8253], ["O", 0.164, 0.2271, 0.9074], ["O", 0.3186, 0.4729, 0.8183], ["O", 0.7797, 0.9739, 0.9056], ["O", 0.6983, 0.4223, 0.8172], ["Nd", 0.7868, 0.8156, 0.8671], ["Sc", 0.1518, 0.6646, 0.6611], ["Sc", 0.2919, 0.7122, 0.8916], ["O", 0.3206, 0.9554, 0.8042], ["Sc", 0.6611, 0.018, 0.9378], ["O", 0.8337, 0.1723, 0.9621], ["Sc", 0.3132, 0.5339, 0.7127], ["Sc", 0.2571, 0.1764, 0.766], ["Sc", 0.0157, 0.6815, 0.9377], ["Sc", 0.8363, 0.9793, 0.6587], ["Nd", 0.7376, 0.5056, 0.6632]]}, "structure_after_r2scan": {"lattice_angstrom": [[9.228, 5.328, 0.0], [-9.228, 5.328, 0.0], [0.0, 0.0, 46.075]], "sites_fractional": [["Si", 0.9994, 0.4999, 0.596], ["Si", 0.1688, 0.8325, 0.5941], ["Si", 0.0029, 0.0009, 0.5867], ["Si", 0.1675, 0.3378, 0.5966], ["Si", 0.3342, 0.6671, 0.5956], ["Si", 0.3373, 0.1696, 0.5948], ["Si", 0.5071, 0.5007, 0.5951], ["Si", 0.6654, 0.832, 0.5959], ["Si", 0.5009, 0.0008, 0.5956], ["Si", 0.6683, 0.3326, 0.5955], ["Si", 0.834, 0.668, 0.5954], ["Si", 0.8378, 0.1672, 0.5962], ["C", 0.1669, 0.6652, 0.5815], ["C", 0.3345, 0.0007, 0.581], ["C", 0.1686, 0.1707, 0.5817], ["C", 0.3365, 0.5005, 0.5822], ["C", 0.5007, 0.8337, 0.5818], ["C", 0.5027, 0.3337, 0.5808], ["C", 0.6691, 0.6694, 0.5813], ["C", 0.8336, 0.9988, 0.5815], ["C", 0.6698, 0.1654, 0.5822], ["C", 0.8349, 0.5014, 0.5816], ["C", 0.0023, 0.8335, 0.5807], ["C", 0.0009, 0.3342, 0.5819], ["Si", 0.1669, 0.666, 0.5405], ["Si", 0.3343, 0.0001, 0.5403], ["Si", 0.1676, 0.1683, 0.5396], ["Si", 0.3338, 0.5003, 0.5409], ["Si", 0.4996, 0.8328, 0.5407], ["Si", 0.5009, 0.3334, 0.5403], ["Si", 0.6663, 0.6666, 0.5405], ["Si", 0.8324, 0.9996, 0.5395], ["Si", 0.6674, 0.1667, 0.5409], ["Si", 0.8332, 0.4998, 0.5407], ["Si", 0.0001, 0.8325, 0.5392], ["Si", 0.9999, 0.3341, 0.5408], ["C", 0.1667, 0.5, 0.5266], ["C", 0.3333, 0.8333, 0.5266], ["C", 0.1667, 1.0, 0.5266], ["C", 0.3333, 0.3333, 0.5266], ["C", 0.5, 0.6667, 0.5266], ["C", 0.5, 0.1667, 0.5266], ["C", 0.6667, 0.5, 0.5266], ["C", 0.8333, 0.8333, 0.5266], ["C", 0.6667, 1.0, 0.5266], ["C", 0.8333, 0.3333, 0.5266], ["C", 0.0, 0.6667, 0.5266], ["C", 0.0, 0.1667, 0.5266], ["Si", 0.1667, 0.5, 0.4855], ["Si", 0.3333, 0.8333, 0.4855], ["Si", 0.1667, 1.0, 0.4855], ["Si", 0.3333, 0.3333, 0.4855], ["Si", 0.5, 0.6667, 0.4855], ["Si", 0.5, 0.1667, 0.4855], ["Si", 0.6667, 0.5, 0.4855], ["Si", 0.8333, 0.8333, 0.4855], ["Si", 0.6667, 1.0, 0.4855], ["Si", 0.8333, 0.3333, 0.4855], ["Si", 0.0, 0.6667, 0.4855], ["Si", 0.0, 0.1667, 0.4855], ["C", 0.1667, 0.6667, 0.4718], ["C", 0.3333, 0.0, 0.4718], ["C", 0.1667, 0.1667, 0.4718], ["C", 0.3333, 0.5, 0.4718], ["C", 0.5, 0.8333, 0.4718], ["C", 0.5, 0.3333, 0.4718], ["C", 0.6667, 0.6667, 0.4718], ["C", 0.8333, 0.0, 0.4718], ["C", 0.6667, 0.1667, 0.4718], ["C", 0.8333, 0.5, 0.4718], ["C", 0.0, 0.8333, 0.4718], ["C", 0.0, 0.3333, 0.4718], ["Si", 0.1667, 0.6667, 0.4308], ["Si", 0.3333, 0.0, 0.4308], ["Si", 0.1667, 0.1667, 0.4308], ["Si", 0.3333, 0.5, 0.4308], ["Si", 0.5, 0.8333, 0.4308], ["Si", 0.5, 0.3333, 0.4308], ["Si", 0.6667, 0.6667, 0.4308], ["Si", 0.8333, 0.0, 0.4308], ["Si", 0.6667, 0.1667, 0.4308], ["Si", 0.8333, 0.5, 0.4308], ["Si", 0.0, 0.8333, 0.4308], ["Si", 0.0, 0.3333, 0.4308], ["C", 1.0, 0.5, 0.4173], ["C", 0.1667, 0.8333, 0.4173], ["C", 0.0, 0.0, 0.4173], ["C", 0.1667, 0.3333, 0.4173], ["C", 0.3333, 0.6667, 0.4173], ["C", 0.3333, 0.1667, 0.4173], ["C", 0.5, 0.5, 0.4173], ["C", 0.6667, 0.8333, 0.4173], ["C", 0.5, 1.0, 0.4173], ["C", 0.6667, 0.3333, 0.4173], ["C", 0.8333, 0.6667, 0.4173], ["C", 0.8333, 0.1667, 0.4173], ["Si", 1.0, 0.5, 0.3762], ["Si", 0.1667, 0.8333, 0.3762], ["Si", 0.0, 0.0, 0.3762], ["Si", 0.1667, 0.3333, 0.3762], ["Si", 0.3333, 0.6667, 0.3762], ["Si", 0.3333, 0.1667, 0.3762], ["Si", 0.5, 0.5, 0.3762], ["Si", 0.6667, 0.8333, 0.3762], ["Si", 0.5, 1.0, 0.3762], ["Si", 0.6667, 0.3333, 0.3762], ["Si", 0.8333, 0.6667, 0.3762], ["Si", 0.8333, 0.1667, 0.3762], ["C", 0.1667, 0.6667, 0.3625], ["C", 0.3333, 0.0, 0.3625], ["C", 0.1667, 0.1667, 0.3625], ["C", 0.3333, 0.5, 0.3625], ["C", 0.5, 0.8333, 0.3625], ["C", 0.5, 0.3333, 0.3625], ["C", 0.6667, 0.6667, 0.3625], ["C", 0.8333, 0.0, 0.3625], ["C", 0.6667, 0.1667, 0.3625], ["C", 0.8333, 0.5, 0.3625], ["C", 0.0, 0.8333, 0.3625], ["C", 0.0, 0.3333, 0.3625], ["H", 0.1667, 0.6667, 0.3393], ["H", 0.3333, 0.0, 0.3393], ["H", 0.1667, 0.1667, 0.3393], ["H", 0.3333, 0.5, 0.3393], ["H", 0.5, 0.8333, 0.3393], ["H", 0.5, 0.3333, 0.3393], ["H", 0.6667, 0.6667, 0.3393], ["H", 0.8333, 0.0, 0.3393], ["H", 0.6667, 0.1667, 0.3393], ["H", 0.8333, 0.5, 0.3393], ["H", 0.0, 0.8333, 0.3393], ["H", 0.0, 0.3333, 0.3393], ["Si", 0.9968, 0.5001, 0.9995], ["Si", 0.1664, 0.8317, 0.0004], ["Si", 0.9969, 0.9991, 0.9984], ["Si", 0.1656, 0.3337, 0.9998], ["Si", 0.3289, 0.6641, 0.0009], ["Si", 0.3317, 0.1626, 0.9997], ["Si", 0.4932, 0.4966, 0.9994], ["Si", 0.6626, 0.8341, 0.999], ["Si", 0.5022, 0.0016, 0.0024], ["Si", 0.6654, 0.3337, 0.9997], ["Si", 0.8309, 0.6653, 0.0001], ["Si", 0.8332, 0.1678, 0.9985], ["C", 0.1631, 0.6654, 0.0138], ["C", 0.3319, 0.9982, 0.0138], ["C", 0.1651, 0.1651, 0.0126], ["C", 0.3301, 0.4983, 0.0143], ["C", 0.4973, 0.8322, 0.0142], ["C", 0.4968, 0.3308, 0.0133], ["C", 0.664, 0.6658, 0.0127], ["C", 0.8319, 0.0007, 0.0128], ["C", 0.6689, 0.1691, 0.0138], ["C", 0.8318, 0.5004, 0.0136], ["C", 0.9991, 0.8329, 0.0127], ["C", 0.9988, 0.3338, 0.0126], ["Si", 0.1657, 0.6662, 0.0547], ["Si", 0.3328, 0.9996, 0.0549], ["Si", 0.1663, 0.1664, 0.0541], ["Si", 0.3328, 0.4993, 0.0547], ["Si", 0.4998, 0.8329, 0.0548], ["Si", 0.4992, 0.3328, 0.0543], ["Si", 0.6661, 0.6664, 0.0541], ["Si", 0.833, 0.0003, 0.054], ["Si", 0.6678, 0.1675, 0.0546], ["Si", 0.8331, 0.5001, 0.0545], ["Si", 0.9996, 0.8331, 0.0543], ["Si", 0.9996, 0.3333, 0.0541], ["C", 0.1667, 0.5, 0.0682], ["C", 0.3333, 0.8333, 0.0682], ["C", 0.1667, 1.0, 0.0682], ["C", 0.3333, 0.3333, 0.0682], ["C", 0.5, 0.6667, 0.0682], ["C", 0.5, 0.1667, 0.0682], ["C", 0.6667, 0.5, 0.0682], ["C", 0.8333, 0.8333, 0.0682], ["C", 0.6667, 1.0, 0.0682], ["C", 0.8333, 0.3333, 0.0682], ["C", 0.0, 0.6667, 0.0682], ["C", 0.0, 0.1667, 0.0682], ["Si", 0.1667, 0.5, 0.1093], ["Si", 0.3333, 0.8333, 0.1093], ["Si", 0.1667, 1.0, 0.1093], ["Si", 0.3333, 0.3333, 0.1093], ["Si", 0.5, 0.6667, 0.1093], ["Si", 0.5, 0.1667, 0.1093], ["Si", 0.6667, 0.5, 0.1093], ["Si", 0.8333, 0.8333, 0.1093], ["Si", 0.6667, 1.0, 0.1093], ["Si", 0.8333, 0.3333, 0.1093], ["Si", 0.0, 0.6667, 0.1093], ["Si", 0.0, 0.1667, 0.1093], ["C", 0.1667, 0.6667, 0.123], ["C", 0.3333, 0.0, 0.123], ["C", 0.1667, 0.1667, 0.123], ["C", 0.3333, 0.5, 0.123], ["C", 0.5, 0.8333, 0.123], ["C", 0.5, 0.3333, 0.123], ["C", 0.6667, 0.6667, 0.123], ["C", 0.8333, 0.0, 0.123], ["C", 0.6667, 0.1667, 0.123], ["C", 0.8333, 0.5, 0.123], ["C", 0.0, 0.8333, 0.123], ["C", 0.0, 0.3333, 0.123], ["Si", 0.1667, 0.6667, 0.164], ["Si", 0.3333, 0.0, 0.164], ["Si", 0.1667, 0.1667, 0.164], ["Si", 0.3333, 0.5, 0.164], ["Si", 0.5, 0.8333, 0.164], ["Si", 0.5, 0.3333, 0.164], ["Si", 0.6667, 0.6667, 0.164], ["Si", 0.8333, 0.0, 0.164], ["Si", 0.6667, 0.1667, 0.164], ["Si", 0.8333, 0.5, 0.164], ["Si", 0.0, 0.8333, 0.164], ["Si", 0.0, 0.3333, 0.164], ["C", 1.0, 0.5, 0.1775], ["C", 0.1667, 0.8333, 0.1775], ["C", 0.0, 0.0, 0.1775], ["C", 0.1667, 0.3333, 0.1775], ["C", 0.3333, 0.6667, 0.1775], ["C", 0.3333, 0.1667, 0.1775], ["C", 0.5, 0.5, 0.1775], ["C", 0.6667, 0.8333, 0.1775], ["C", 0.5, 1.0, 0.1775], ["C", 0.6667, 0.3333, 0.1775], ["C", 0.8333, 0.6667, 0.1775], ["C", 0.8333, 0.1667, 0.1775], ["Si", 1.0, 0.5, 0.2186], ["Si", 0.1667, 0.8333, 0.2186], ["Si", 0.0, 0.0, 0.2186], ["Si", 0.1667, 0.3333, 0.2186], ["Si", 0.3333, 0.6667, 0.2186], ["Si", 0.3333, 0.1667, 0.2186], ["Si", 0.5, 0.5, 0.2186], ["Si", 0.6667, 0.8333, 0.2186], ["Si", 0.5, 1.0, 0.2186], ["Si", 0.6667, 0.3333, 0.2186], ["Si", 0.8333, 0.6667, 0.2186], ["Si", 0.8333, 0.1667, 0.2186], ["C", 0.1667, 0.6667, 0.2323], ["C", 0.3333, 0.0, 0.2323], ["C", 0.1667, 0.1667, 0.2323], ["C", 0.3333, 0.5, 0.2323], ["C", 0.5, 0.8333, 0.2323], ["C", 0.5, 0.3333, 0.2323], ["C", 0.6667, 0.6667, 0.2323], ["C", 0.8333, 0.0, 0.2323], ["C", 0.6667, 0.1667, 0.2323], ["C", 0.8333, 0.5, 0.2323], ["C", 0.0, 0.8333, 0.2323], ["C", 0.0, 0.3333, 0.2323], ["H", 0.1667, 0.6667, 0.2555], ["H", 0.3333, 0.0, 0.2555], ["H", 0.1667, 0.1667, 0.2555], ["H", 0.3333, 0.5, 0.2555], ["H", 0.5, 0.8333, 0.2555], ["H", 0.5, 0.3333, 0.2555], ["H", 0.6667, 0.6667, 0.2555], ["H", 0.8333, 0.0, 0.2555], ["H", 0.6667, 0.1667, 0.2555], ["H", 0.8333, 0.5, 0.2555], ["H", 0.0, 0.8333, 0.2555], ["H", 0.0, 0.3333, 0.2555], ["Sc", 0.4868, 0.1923, 0.8836], ["Sc", 0.6602, 0.3412, 0.7783], ["O", 0.6715, 0.3323, 0.6302], ["O", 0.3273, 0.1466, 0.9634], ["N", 0.6546, 0.8375, 0.9617], ["O", 0.0471, 0.7692, 0.7434], ["O", 0.6267, 0.1425, 0.9079], ["O", 0.3327, 0.6668, 0.6316], ["Sc", 0.8814, 0.0365, 0.722], ["O", 0.408, 0.3079, 0.8579], ["N", 0.5836, 0.6183, 0.8491], ["Sc", 0.3538, 0.9729, 0.9401], ["O", 0.067, 0.0295, 0.7337], ["Sc", 0.3105, 0.0008, 0.6519], ["N", 0.0489, 0.0053, 0.8562], ["N", 0.4615, 0.3577, 0.7789], ["Sc", 0.5328, 0.0077, 0.8187], ["O", 0.3406, 0.5423, 0.9038], ["O", 0.0773, 0.5878, 0.9089], ["O", 0.2342, 0.3245, 0.7443], ["N", 0.4797, 0.4897, 0.9619], ["Sc", 0.8252, 0.8443, 0.9387], ["Sc", 0.3202, 0.4846, 0.7744], ["Sc", 0.4879, 0.4991, 0.8856], ["O", 0.9368, 0.2678, 0.8778], ["O", 0.1373, 0.4967, 0.6865], ["O", 0.5113, 0.0145, 0.9669], ["Nd", 0.2796, 0.8185, 0.7634], ["O", 0.1641, 0.8267, 0.6296], ["O", 0.3852, 0.173, 0.729], ["Nd", 0.0171, 0.3442, 0.9279], ["O", 0.8319, 0.6655, 0.9629], ["O", 0.0015, 0.1652, 0.6842], ["O", 0.1739, 0.8318, 0.9634], ["O", 0.0028, 0.4987, 0.632], ["O", 0.683, 0.9945, 0.6852], ["O", 0.121, 0.0409, 0.7926], ["O", 0.1661, 0.3301, 0.9638], ["Sc", 0.1122, 0.0184, 0.8978], ["Sc", 0.4506, 0.6935, 0.8326], ["Nd", 0.9437, 0.5036, 0.8191], ["O", 0.8444, 0.6812, 0.63], ["N", 0.8067, 0.942, 0.763], ["Sc", 0.3624, 0.4885, 0.6543], ["O", 0.6688, 0.8484, 0.6315], ["Nd", 0.9579, 0.4859, 0.7257], ["O", 0.8222, 0.3404, 0.6847], ["O", 0.3222, 0.6564, 0.966], ["O", 0.4986, 0.3477, 0.9124], ["O", 0.6419, 0.9246, 0.846], ["Sc", 0.0279, 0.8488, 0.7031], ["Sc", 0.9773, 0.3233, 0.6615], ["O", 0.8577, 0.1569, 0.6313], ["Sc", 0.4977, 0.8424, 0.6606], ["Sc", 0.5096, 0.4317, 0.8235], ["O", 0.1698, 0.3481, 0.632], ["Sc", 0.7283, 0.1072, 0.8749], ["O", 0.4282, 0.842, 0.9197], ["O", 0.8826, 0.4147, 0.775], ["O", 0.4461, 0.6652, 0.6821], ["O", 0.3236, 0.8484, 0.6775], ["Sc", 0.8545, 0.1897, 0.7793], ["O", 0.9667, 0.8151, 0.9114], ["O", 0.2967, 0.7134, 0.8519], ["Nd", 0.6258, 0.1439, 0.7142], ["O", 0.3302, 0.1676, 0.6295], ["Sc", 0.2036, 0.19, 0.7009], ["O", 0.6528, 0.6543, 0.9121], ["Sc", 0.5861, 0.8152, 0.7577], ["O", 0.8496, 0.2076, 0.7353], ["O", 0.3052, 0.0282, 0.901], ["O", 0.4951, 0.9175, 0.7389], ["Sc", 0.4952, 0.4024, 0.7313], ["O", 0.9868, 0.9875, 0.9631], ["Nd", 0.1161, 0.2561, 0.8502], ["O", 0.0132, 0.7476, 0.807], ["O", 0.463, 0.784, 0.7932], ["O", 0.9819, 0.2871, 0.8135], ["O", 0.5219, 0.5056, 0.6304], ["O", 0.5868, 0.1485, 0.8509], ["Sc", 0.6443, 0.4859, 0.9417], ["O", 0.6689, 0.3464, 0.9647], ["Sc", 0.9683, 0.8827, 0.769], ["Sc", 0.4732, 0.6713, 0.9406], ["O", 0.8552, 0.8679, 0.6932], ["O", 0.6841, 0.3963, 0.7324], ["O", 0.9843, 0.6541, 0.6858], ["O", 0.1793, 0.0139, 0.6807], ["O", 0.2135, 0.5802, 0.7506], ["Sc", 0.3102, 0.298, 0.9402], ["O", 0.4876, 0.9937, 0.631], ["O", 0.4872, 0.6, 0.745], ["O", 0.6507, 0.1455, 0.7865], ["O", 0.9935, 0.5067, 0.9637], ["N", 0.377, 0.3938, 0.6927], ["Sc", 0.1478, 0.9339, 0.8248], ["O", 0.1587, 0.2239, 0.9073], ["O", 0.3264, 0.4773, 0.8177], ["O", 0.7766, 0.9735, 0.9062], ["O", 0.7093, 0.4393, 0.8167], ["Nd", 0.7815, 0.8248, 0.8682], ["Sc", 0.1504, 0.6664, 0.6604], ["Sc", 0.2797, 0.6894, 0.8936], ["O", 0.3355, 0.964, 0.8058], ["Sc", 0.6601, 0.0167, 0.9383], ["O", 0.8333, 0.1723, 0.9622], ["Sc", 0.3178, 0.5414, 0.7131], ["Sc", 0.2731, 0.1752, 0.7639], ["Sc", 0.0141, 0.6776, 0.9387], ["Sc", 0.8287, 0.9824, 0.6607], ["Nd", 0.7457, 0.5042, 0.6623]]}, "definitions": "The barrier for holes is the channel's valence edge less the insulator's, and that for electrons is the insulator's conduction edge less the channel's. By our own rule, the glass's valence edge passes over one filled level for every 20 anions, which in oxides usually puts it 0.2 to 0.7 eV under the highest, and with nitrogen can put it further. Its conduction edge passes over up to as many empty levels that are spread over fewer than ten atoms.", "run_times": ["r²SCAN and HSE06 on the channel's crystal in our DFT code (8 atoms): 8 s on 16 vCPUs (Intel Xeon).", "melt, quench and vibrations of the glass with PET-MAD, 6 runs (107 atoms): 1,344 to 2,649 s each on 4 vCPUs (AMD EPYC, Intel Xeon).", "r²SCAN relaxation of the glass in our DFT code, 6 runs (107 atoms): 160 to 1,058 s each on 16 vCPUs (AMD EPYC, Intel Xeon).", "levels of the glass in our DFT code, once with HSE06 and twice with dielectric-dependent PBE0, 6 runs (107 atoms): 272 to 706 s each on 16 vCPUs (AMD EPYC, Intel Xeon).", "melt and quench of the insulator on the channel with PET-MAD, 10 runs (279 atoms): 768 to 2,705 s each on 16 vCPUs (AMD EPYC, Intel Xeon).", "r²SCAN relaxation of the stack in our DFT code, 10 runs (375 atoms): 224 to 622 s each on 16 vCPUs (AMD EPYC, Intel Xeon)."]}